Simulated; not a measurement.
{"material": "amorphous SiO₂/largely crystalline HfO₂ with an oxide layer of V, at 3.6×10¹⁴ cations/cm²", "family": "thinner and thicker dipole layers between amorphous silica and largely crystalline hafnia", "design": {"dopant": "V", "codopant": null, "share": 50, "cations": 4}, "added_cations_1e14_per_cm2": {"V": 3.63}, "method": "Learned potentials made this structure. NEP89 quenched the two films, and PET-MAD relaxed them, and then, with every mass set to 25 u, melted the middle of the stack at 5000 K, held it at 3200 K for 4.5 ps, cooled it to 1400 K in 9 ps and then to 100 K, and relaxed it. r²SCAN at 500 eV (PAW, Γ point, dipole correction) then relaxed it for up to 12 steps, towards 0.12 eV/Å. Atoms tagged 0 stayed where the potentials put them, and those tagged 2 moved as one body. The undoped stacks' and crystalline oxides' values were calculated beforehand in the DFT code, with the same PAW files. A threshold shift is the vacuum step of a blank, which is the same stack with a layer of HfO₂, less this stack's. The blank's layer has as many cations as this one. What HSE06 adds to the blank is taken from a blank with eight. No cell was tested for whether bonds still join the silica to the hafnia.", "check_against_measurements": "At this dose the method failed its check. With La, Al and Y, mean shifts from the blank were 0.165 V off, where predicting no shift gives 0.166, though the three came out in the measured order. From the stack with no layer, which wasn't the check's zero, they were 0.05 V off. The measured values were interpolated or scaled from other doses, and the other elements and quantities are unchecked at this one. No measured shift was compared for V.", "limits": "There is no silicon channel, gate metal or fixed charge, and the layer was put at the interface by hand. The potentials have no explicit long-range electrostatics. PET-MAD's energies favour large dipoles more than r²SCAN's do, so it probably exaggerates differences between layers. The slab's free faces can set its gap. The melt's height is fixed by an assumed volume for each oxide, which the added thickness mostly repeats.", "note": "This is one small glass. Its step scatters from glass to glass by 0.6 to 1.2 V, depending on the layer, so only the mean of many is a prediction. A state's shares are as the DFT code divides it among the atoms, and another division would give other shares.", "zero_of_the_shifts": "The blank only adds HfO₂ to HfO₂, which should shift nothing, yet its vacuum step lies 0.21 ± 0.05 V from that of the stack with no layer, for an unknown cause. So the zero of these shifts is unsure by about that much, and those from the blank were mostly more negative than the measured ones. This layer's mean shift is negative from the blank and positive from the stack with no layer, so the calculation doesn't show which way it moves a threshold.", "threshold_shift_of_all_cells_V": {"mean": -0.183, "standard_error": 0.064, "cells": 127, "mean_from_the_stack_with_no_layer": 0.032}, "r2SCAN": {"vacuum_step_hafnia_less_silica_eV": -0.87, "slab_gap_eV": 1.636, "highest_filled_state_shares": {"O": 0.92, "Si": 0.08, "Hf": 0.0, "V": 0.0}, "lowest_empty_state_shares": {"O": 0.25, "Si": 0.0, "Hf": 0.03, "V": 0.72}, "threshold_shift_V": -1.122, "largest_force_left_eV_per_angstrom": 0.119, "dopants": {"V": {"effective_coordination_number": 4.12, "oxygen_bond_angstrom": 1.742, "share_of_its_oxygens_on_Si": 0.18, "share_of_its_oxygens_on_Hf": 0.71}}, "Si_O_Si_bridges": 44, "oxygens_on_one_Si": 7, "O_O_bonds": 0}, "structure_from_the_learned_potentials": {"cell_angstrom": [10.5, 10.5, 28.0], "elements": "O O O Si O Si O Si O O O Si Si O Si O Si O O Si O O O Si Si O O O Si Si O Si O Si O Si O Si O Si O O Si O Si O O O O Si O O O O O O O O O O Si O Si O Si O O O O O Si O Hf Hf O Hf O O O O O O Hf O Hf Hf O Hf O Hf O O O O O Hf Hf Hf O O Hf O Hf O O O O Hf Hf O O O Hf O O O Hf O O Hf O O O Hf O O O O O O Hf O Hf O O O Hf O O Hf O O Hf O V O O V O V O O O V O O O O", "tags": "11101001101000111110100100000011100101010110010010110101001111001000111022211212212212111122111211121212112121212212112221222121211121221212122111111111111111", "positions_angstrom": [[2.904, 5.704, 9.877], [3.694, 1.338, 11.477], [4.92, 0.042, 9.74], [3.048, 6.274, 8.402], [2.961, 6.254, 12.3], [3.704, 4.766, 5.936], [3.866, 1.414, 7.447], [3.71, 10.33, 10.79], [0.816, 0.069, 12.548], [5.513, 8.206, 5.322], [6.973, 5.242, 12.197], [8.765, 9.824, 6.254], [5.03, 0.634, 8.264], [2.208, 0.648, 5.498], [2.857, 7.882, 12.465], [6.256, 10.018, 13.726], [5.672, 7.714, 8.79], [9.516, 8.614, 12.509], [8.459, 1.519, 9.752], [8.962, 6.721, 6.446], [7.942, 4.402, 14.593], [8.94, 5.704, 7.725], [10.147, 10.12, 5.41], [2.827, 4.947, 11.303], [7.987, 1.631, 8.241], [7.657, 6.452, 5.475], [0.04, 3.918, 8.883], [5.44, 9.821, 7.372], [5.764, 9.775, 5.765], [8.961, 4.293, 8.522], [3.832, 9.034, 11.763], [9.33, 7.476, 13.657], [1.125, 1.581, 9.056], [3.611, 1.467, 5.846], [2.461, 5.691, 5.334], [7.971, 5.565, 13.469], [8.666, 0.412, 7.444], [8.845, 1.755, 11.286], [1.766, 6.825, 7.58], [1.107, 10.432, 9.075], [6.324, 6.992, 7.519], [7.955, 4.495, 9.777], [4.725, 2.604, 11.802], [6.371, 1.542, 8.314], [6.106, 6.777, 5.914], [8.3, 0.532, 12.185], [8.414, 3.063, 7.592], [5.112, 5.533, 5.51], [2.497, 10.034, 9.779], [1.471, 6.856, 5.971], [6.435, 8.05, 10.048], [0.019, 9.761, 10.136], [4.819, 0.511, 5.17], [3.871, 3.952, 12.045], [8.879, 8.308, 6.851], [5.8, 3.21, 10.695], [3.632, 4.993, 7.557], [3.628, 3.132, 5.524], [1.407, 8.157, 11.817], [10.389, 2.184, 11.174], [0.258, 9.299, 11.722], [7.746, 7.111, 14.023], [1.202, 9.896, 5.916], [1.726, 8.403, 5.437], [7.147, 4.054, 11.111], [1.096, 9.805, 7.521], [4.09, 7.516, 8.6], [7.354, 10.024, 5.438], [8.079, 3.018, 11.924], [1.709, 3.808, 10.89], [0.723, 2.894, 9.978], [10.402, 6.494, 5.704], [4.002, 9.444, 22.396], [9.259, 9.439, 22.408], [5.149, 0.691, 22.83], [3.064, 9.054, 18.708], [10.172, 9.569, 17.415], [0.223, 2.439, 21.012], [2.129, 8.841, 16.786], [5.475, 5.943, 21.011], [5.145, 4.194, 22.825], [4.577, 2.254, 17.132], [3.998, 5.941, 22.395], [8.005, 2.44, 20.825], [5.867, 0.621, 17.387], [1.34, 0.691, 21.294], [2.025, 2.251, 17.138], [0.175, 7.672, 16.923], [4.253, 0.302, 18.711], [7.865, 6.094, 18.608], [0.226, 9.441, 21.013], [8.0, 5.943, 20.824], [1.695, 0.651, 19.063], [4.079, 4.114, 18.933], [4.597, 9.731, 16.248], [1.335, 7.69, 21.29], [9.039, 2.87, 15.203], [3.267, 2.104, 18.741], [6.956, 7.782, 19.235], [2.709, 0.696, 22.769], [0.325, 0.931, 17.518], [10.402, 7.686, 22.823], [2.885, 5.836, 18.698], [5.145, 7.692, 22.827], [7.047, 2.536, 17.128], [6.816, 0.856, 19.18], [7.963, 0.692, 22.787], [5.566, 4.067, 17.495], [4.0, 2.441, 22.398], [1.382, 4.232, 19.062], [2.748, 5.938, 20.806], [9.346, 0.864, 18.892], [1.336, 4.189, 21.291], [2.754, 9.452, 20.808], [6.782, 4.133, 19.195], [5.48, 9.444, 21.016], [8.227, 2.556, 18.772], [9.296, 7.574, 18.434], [2.705, 4.192, 22.764], [9.257, 2.437, 22.408], [0.22, 5.938, 21.008], [7.301, 9.797, 17.126], [7.96, 7.692, 22.781], [6.59, 4.192, 21.307], [10.402, 4.188, 22.826], [2.617, 2.853, 14.426], [2.752, 2.439, 20.807], [3.594, 4.712, 16.52], [2.706, 7.693, 22.759], [9.771, 2.845, 17.261], [8.372, 9.404, 18.679], [1.326, 6.037, 17.415], [9.254, 5.937, 22.407], [10.201, 7.774, 15.005], [7.959, 4.19, 22.781], [8.009, 9.449, 20.825], [1.087, 1.479, 13.866], [10.406, 0.688, 22.828], [1.596, 7.748, 19.213], [6.594, 0.692, 21.311], [9.473, 5.688, 16.962], [5.479, 2.442, 21.017], [6.59, 7.692, 21.308], [6.588, 5.697, 17.156], [3.192, 9.324, 15.41], [9.542, 5.944, 13.031], [0.053, 1.096, 15.503], [0.047, 4.601, 17.754], [7.745, 1.421, 14.804], [2.431, 3.55, 15.937], [4.08, 7.414, 18.506], [9.326, 4.424, 19.039], [5.634, 2.063, 13.022], [6.955, 0.878, 13.371], [2.578, 0.216, 14.812], [0.858, 4.148, 15.91], [3.117, 8.146, 14.075], [10.217, 2.856, 13.694]]}, "structure_after_r2SCAN": {"cell_angstrom": [10.5, 10.5, 28.0], "elements": "O O O Si O Si O Si O O O Si Si O Si O Si O O Si O O O Si Si O O O Si Si O Si O Si O Si O Si O Si O O Si O Si O O O O Si O O O O O O O O O O Si O Si O Si O O O O O Si O Hf Hf O Hf O O O O O O Hf O Hf Hf O Hf O Hf O O O O O Hf Hf Hf O O Hf O Hf O O O O Hf Hf O O O Hf O O O Hf O O Hf O O O Hf O O O O O O Hf O Hf O O O Hf O O Hf O O Hf O V O O V O V O O O V O O O O", "tags": "11101001101000111110100100000011100101010110010010110101001111001000111022211212212212111122111211121212112121212212112221222121211121221212122111111111111111", "positions_angstrom": [[2.891, 5.693, 9.869], [3.523, 1.391, 11.394], [4.844, 0.085, 9.744], [3.048, 6.274, 8.402], [2.825, 6.305, 12.285], [3.704, 4.766, 5.936], [3.866, 1.414, 7.447], [3.609, 10.357, 10.763], [0.572, 0.035, 12.483], [5.513, 8.206, 5.322], [6.729, 5.296, 11.996], [8.765, 9.824, 6.254], [5.03, 0.634, 8.264], [2.208, 0.648, 5.498], [2.666, 7.936, 12.405], [6.168, 9.988, 13.654], [5.666, 7.804, 8.735], [9.288, 8.585, 12.285], [8.478, 1.533, 9.742], [8.962, 6.721, 6.446], [7.53, 4.52, 14.439], [8.94, 5.704, 7.725], [10.147, 10.12, 5.41], [2.765, 4.985, 11.31], [7.987, 1.631, 8.241], [7.657, 6.452, 5.475], [0.04, 3.918, 8.883], [5.44, 9.821, 7.372], [5.764, 9.775, 5.765], [8.961, 4.293, 8.522], [3.695, 9.073, 11.76], [9.018, 7.557, 13.508], [1.097, 1.591, 9.084], [3.611, 1.467, 5.846], [2.461, 5.691, 5.334], [7.647, 5.667, 13.309], [8.666, 0.412, 7.444], [8.767, 1.817, 11.286], [1.766, 6.825, 7.58], [1.049, 10.439, 9.052], [6.324, 6.992, 7.519], [7.882, 4.501, 9.709], [4.597, 2.621, 11.713], [6.371, 1.542, 8.314], [6.106, 6.777, 5.914], [8.246, 0.6, 12.201], [8.414, 3.063, 7.592], [5.112, 5.533, 5.51], [2.421, 10.005, 9.753], [1.471, 6.856, 5.971], [6.436, 8.3, 9.936], [-0.095, 9.778, 10.027], [4.819, 0.511, 5.17], [3.822, 4.0, 12.046], [8.879, 8.308, 6.851], [5.643, 3.21, 10.567], [3.632, 4.993, 7.557], [3.628, 3.132, 5.524], [1.244, 8.162, 11.691], [10.338, 2.219, 11.205], [0.072, 9.286, 11.604], [7.413, 7.225, 13.798], [1.202, 9.896, 5.916], [1.726, 8.403, 5.437], [6.983, 4.068, 10.98], [1.096, 9.805, 7.521], [4.09, 7.516, 8.6], [7.354, 10.024, 5.438], [7.905, 3.058, 11.822], [1.647, 3.839, 10.919], [0.697, 2.904, 9.993], [10.402, 6.494, 5.704], [3.42, 9.685, 22.188], [8.677, 9.68, 22.2], [4.567, 0.932, 22.622], [2.534, 9.294, 18.532], [9.626, 9.806, 17.239], [-0.359, 2.68, 20.804], [1.634, 9.151, 16.608], [4.892, 6.184, 20.803], [4.563, 4.434, 22.618], [4.056, 2.473, 16.945], [3.416, 6.181, 22.188], [7.423, 2.68, 20.618], [5.365, 0.854, 17.189], [0.758, 0.932, 21.086], [1.518, 2.524, 16.978], [-0.319, 7.914, 16.816], [3.724, 0.52, 18.506], [7.309, 6.333, 18.396], [-0.356, 9.681, 20.805], [7.418, 6.183, 20.617], [1.172, 0.887, 18.879], [3.536, 4.352, 18.722], [4.178, 9.878, 16.091], [0.753, 7.93, 21.082], [8.726, 3.066, 15.037], [2.766, 2.329, 18.556], [6.392, 8.01, 19.024], [2.127, 0.936, 22.561], [-0.186, 1.144, 17.366], [9.82, 7.926, 22.616], [2.348, 6.051, 18.51], [4.562, 7.932, 22.619], [6.527, 2.756, 16.928], [6.263, 1.09, 18.984], [7.381, 0.932, 22.579], [5.05, 4.287, 17.274], [3.417, 2.681, 22.19], [0.817, 4.491, 18.882], [2.166, 6.178, 20.599], [8.807, 1.09, 18.725], [0.754, 4.43, 21.083], [2.172, 9.692, 20.601], [6.22, 4.369, 18.982], [4.898, 9.684, 20.809], [7.689, 2.783, 18.574], [8.748, 7.802, 18.265], [2.123, 4.433, 22.557], [8.675, 2.677, 22.2], [-0.362, 6.179, 20.8], [6.799, 10.036, 16.926], [7.378, 7.932, 22.574], [6.008, 4.432, 21.1], [9.82, 4.428, 22.618], [2.13, 3.087, 14.253], [2.17, 2.679, 20.6], [3.029, 4.93, 16.304], [2.124, 7.934, 22.551], [9.266, 3.036, 17.123], [7.836, 9.642, 18.488], [0.809, 6.235, 17.197], [8.672, 6.178, 22.199], [9.815, 7.954, 14.866], [7.377, 4.431, 22.574], [7.427, 9.689, 20.618], [0.723, 1.595, 13.665], [9.824, 0.929, 22.621], [1.006, 8.006, 18.969], [6.012, 0.933, 21.103], [8.943, 5.938, 16.767], [4.897, 2.682, 20.81], [6.007, 7.933, 21.1], [6.054, 5.915, 16.925], [2.77, 9.521, 15.263], [9.25, 5.994, 12.976], [-0.265, 1.282, 15.338], [-0.49, 4.844, 17.546], [7.497, 1.509, 14.756], [1.861, 3.792, 15.743], [3.521, 7.641, 18.351], [8.761, 4.653, 18.825], [5.508, 2.023, 12.895], [6.828, 0.871, 13.314], [2.297, 0.437, 14.585], [0.236, 4.333, 15.714], [2.761, 8.263, 14.017], [9.86, 2.986, 13.513]]}, "run_times": ["melt and quench of 2 cells with the learned potential PET-MAD, 64 runs (158 atoms): 4,164 to 5,514 s each on 4 vCPUs (AMD EPYC).", "r²SCAN relaxation, 128 runs (158 atoms): 107 to 878 s each on 16 vCPUs (AMD EPYC, Intel Xeon).", "HSE06 single point, 4 runs (158 atoms): 490 to 1,251 s each on 16 vCPUs (AMD EPYC, Intel Xeon)."]}